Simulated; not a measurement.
{"formula": "BaNi3FeO8", "space_group": "C2/m", "property": "lattice thermal conductivity", "of": {"temperature_K": 600}, "method": {"name": "the phonons' Boltzmann equation with three-phonon, four-phonon and isotope scattering but none by spins, and wave-like tunnelling between branches, on forces from r²SCAN+U", "program": "The DFT code, phono3py 4.13 and FourPhonon 1.3, with our own scripts for the force constants", "known_error": "In our test of r²SCAN near 300 K on 44 crystals that are bonded in three dimensions, it lay typically 13% above single crystals' measured values and 50% above polycrystals', and one in ten was off by a factor of 2. None of those was a metal or a magnet, or held hydrogen."}, "notes": ["The crystal is taken as perfectly ordered, and any mixing of its elements on one kind of site, as in a solid solution, would usually lower the conductivity, and greatly if their masses differ widely.", "The conductivity is a mean over directions, for the perfect lattice as it is at 0 K, whether or not that survives to this temperature.", "The force constants were fitted to the forces in 52 randomly displaced supercells, with Born charges found by perturbation theory with PBEsol+U, on the crystal as relaxed in that, with a U of 3.5 eV on Fe and 6.2 eV on Ni.", "The forces are those of the antiferromagnetic state that was calculated, at 0 K. Heat that the spins carry is left out, and so is their scattering of phonons. That scattering would lower the lattice's part, above all where the spins are disordered. In our test at 300 K, MnF₂, MnO and MnTe, and NiO and Fe₂O₃ with a U, came out at 0.7 to 1.4 times their measured conductivities, but Cr₂O₃ at 3.4 times.", "The strongest bonds set the cubic forces' share, which says little of a loosely held atom.", "The carriers' medians are weighted by the heat that each mode carries, and that of the free path needn't be the product of the other two. These medians follow whichever modes still carry the heat, so more scattering can raise them.", "The carriers' speed along a direction is only its part that way, and the figures that name no direction are of the mean.", "Branches are counted from the lowest at each wavevector.", "The phonons' mesh has 630 wavevectors, and a listed mode's share of the heat is that of all its equivalent wavevectors together. The modes nearest Γ also stand for the longer waves that the mesh misses, so their shares, and those of the lowest frequencies, depend on the mesh.", "Tunnelling between branches is in the conductivity, and is left out of the shares of the heat and of the medians.", "An element's sites are numbered in the order in which the structure lists them.", "The heat capacity and the diffusivity too are the vibrations' alone.", "Wavevectors q are in the reciprocal axes of the conventional cell.", "The remaining notes are on the crystal's structure and ground state.", "In our tests on oxides, the gap in r²SCAN with a U missed measured ones by 0.5 eV on average, and was about as often too wide as too narrow.", "r²SCAN+U can choose the wrong magnetic order, or give one to a crystal that really has none.", "With a U, an order of the d orbitals can distort a crystal far more than it really does."], "structure": {"cell": {"a": 10.076, "b": 5.657, "c": 7.162, "beta": 118.02}, "sites": [["Ba", "2a", 0, 0, 0], ["Ni", "2c", 0, 0, 0.5], ["Ni", "4f", 0.25, 0.25, 0.5], ["Fe", "2d", 0, 0.5, 0.5], ["O", "4i", 0.2361, 0, 0.6626], ["O", "4i", 0.272, 0, 0.3433], ["O", "8j", 0.0395, 0.2377, 0.3478]], "relaxed_in": "r²SCAN+U (U = 2.4 eV on Ni and 2.5 eV on Fe)", "starting_structure": "a calculated one, made by putting other elements into a structure from the Materials Project or the Crystallography Open Database and relaxing it with the learned potential PET-OMat"}, "values": {"conductivity_W_per_m_K": 6.4, "conductivity_by_axis_W_per_m_K": {"a": 7.3, "b": 9.2, "c": 3.6}, "principal_conductivities_W_per_m_K": [2.6, 7.3, 9.2], "isotopically_pure_conductivity_W_per_m_K": 6.4, "conductivity_in_100_nm_grains_W_per_m_K": 5.3, "conductivity_by_axis_within_one_100_nm_grain_W_per_m_K": {"a": 6.2, "b": 8.1, "c": 2.7}, "frequency_below_which_heat_is_carried_in_100_nm_grains_cm-1": {"50%": 147, "90%": 288}, "percent_of_heat_by_the_lowest_three_branches_in_100_nm_grains": 26, "lattice_thermal_diffusivity_mm2_per_s": 2.3, "isochoric_heat_capacity_MJ_per_m3_K": 2.74, "heat_carriers": {"median_free_path_nm": 11, "median_speed_km_per_s": 3.7, "median_lifetime_ps": 2.7, "percent_of_heat_capacity_that_carries_half_the_heat": 3.0}, "heat_carriers_along_the_best_direction": {"median_speed_km_per_s": 3.2, "median_lifetime_ps": 2.2, "percent_of_heat_capacity_that_carries_half_the_heat": 2.3}, "heat_carriers_along_the_worst_direction": {"median_speed_km_per_s": 2.9, "median_lifetime_ps": 12, "percent_of_heat_capacity_that_carries_half_the_heat": 0.12}, "frequency_below_which_heat_is_carried_cm-1": {"50%": 125, "90%": 277}, "percent_of_heat_by_frequency_cm-1": {"0 to 50": 23, "50 to 100": 16, "100 to 150": 17, "150 to 200": 17, "200 to 250": 13, "250 to 300": 6, "300 to 350": 2, "350 to 400": 2, "over 400": 4}, "percent_of_heat_by_branch": {"1": 11, "2": 9, "3": 13, "4": 10, "5": 14, "6": 4, "7 to 39": 39}, "modes_that_carry_the_most_heat": [{"branch": 3, "at": "q = (0, 0, 1/7)", "equivalent_wavevectors": 2, "frequency_cm-1": 39, "speed_km_per_s": 5.1, "lifetime_ps": 32, "percent_of_heat": 2.0}, {"branch": 1, "at": "q = (0, 1/9, 1/7)", "equivalent_wavevectors": 4, "frequency_cm-1": 30, "speed_km_per_s": 3.5, "lifetime_ps": 25, "percent_of_heat": 1.2}, {"branch": 2, "at": "q = (0, 1/9, 1/7)", "equivalent_wavevectors": 4, "frequency_cm-1": 36, "speed_km_per_s": 3.4, "lifetime_ps": 26, "percent_of_heat": 1.1}, {"branch": 1, "at": "q = (1/5, 0, 0)", "equivalent_wavevectors": 2, "frequency_cm-1": 21, "speed_km_per_s": 3.6, "lifetime_ps": 38, "percent_of_heat": 1.1}, {"branch": 1, "at": "q = (1/5, 0, −1/7)", "equivalent_wavevectors": 2, "frequency_cm-1": 24, "speed_km_per_s": 3.9, "lifetime_ps": 31, "percent_of_heat": 1.1}, {"branch": 3, "at": "q = (1/5, 0, −1/7)", "equivalent_wavevectors": 2, "frequency_cm-1": 44, "speed_km_per_s": 4.9, "lifetime_ps": 20, "percent_of_heat": 1.1}, {"branch": 2, "at": "q = (0, 1/9, 0)", "equivalent_wavevectors": 2, "frequency_cm-1": 26, "speed_km_per_s": 3.7, "lifetime_ps": 36, "percent_of_heat": 1.1}, {"branch": 3, "at": "q = (1/5, 0, 0)", "equivalent_wavevectors": 2, "frequency_cm-1": 45, "speed_km_per_s": 5.2, "lifetime_ps": 16, "percent_of_heat": 1.0}], "heat_capacity_weighted_anharmonic_linewidth_percent_of_frequency": 2.1, "cubic_forces_at_classical_thermal_displacements_percent_of_harmonic": 19, "four_phonon_percent_of_heat_carrying_phonons_scattering": 9, "tunnelling_percent_of_conductivity": 7}, "ground_state": {"method": "r²SCAN+U", "program": "dft", "energy_above_hull_meV_per_atom": 59, "magnetic_order": "antiferromagnetic"}, "notes_on_the_results": {"notes": ["The direction of the lowest principal value lies along the normal to a and b.", "The conductivity would be 10% higher without four-phonon scattering, and 1% lower in the relaxation-time approximation.", "Our own correction for the longest sound waves, which phono3py's mesh samples poorly, gives 7% of the conductivity.", "The grains' walls are taken to scatter every phonon. The conductivity in grains includes 0.45 W/(m K) of tunnelling, which was calculated again with the walls' scattering added to the modes' widths. The values by axis within one grain include tunnelling.", "Tunnelling isn't calculated again for the mean values without four-phonon scattering and with one isotope of each element, but is held at 0.45 W/(m K).", "By the fitted force constants, the lowest optical mode at Γ is 58 cm⁻¹, moving the atoms mostly along b, with 71% of its kinetic energy on Ba, 16% on Ni (11% on Ni2) and 11% on O; and the lowest mode of the waves that double the cell, at q = (0, 0, 1/2), is 34 cm⁻¹, moving the atoms mostly along b, with 51% of its kinetic energy on Ni (34% on Ni2 and 17% on Ni1), 36% on O (17% on O3 and 10% on O1) and 13% on Fe. Under 40 cm⁻¹ the fit can be off by tens of cm⁻¹, and can hide a weak instability. A mode can be low because its atoms are heavy, so these shares needn't show which atom is held most loosely.", "A separate calculation of its harmonic spectrum, by frozen waves, found no imaginary mode at its own wavevectors.", "The remaining notes are on the crystal's structure and ground state.", "The crystal's relaxation began in space group R-3m with 13 atoms in the primitive cell, and didn't keep that symmetry."]}, "run_times": {"this_property": ["Drawing of randomly displaced supercells: 3 s on 4 vCPUs (AMD EPYC).", "r²SCAN+U single point, 58 runs (spin-polarised): from 50 s (78 atoms, 2×2×2 k-mesh) to 16 min (130 atoms, 8 k-points) on 16 vCPUs (AMD EPYC), summing to 2.3 h.", "PBEsol+U single point, 2 runs (26 atoms, 30 k-points, spin-polarised): 21 to 27 s each on 4 vCPUs (AMD EPYC).", "PBEsol+U single point (26 atoms, 120 k-points, spin-polarised): 23 s on 16 vCPUs (AMD EPYC).", "PBEsol+U search for the lowest filling of the orbitals (26 atoms, 9 k-points, spin-polarised, light settings): 3.1 min on 4 vCPUs (AMD EPYC).", "PBEsol+U relaxation (26 atoms, 50 k-points, spin-polarised, 8 steps): 27 s on 16 vCPUs (AMD EPYC).", "PBEsol+U single point with band energies, 2 runs (26 atoms, 120 k-points, spin-polarised): 28 s (bands at 45 k-points) and 53 s (bands at 147 k-points) on 16 vCPUs (AMD EPYC).", "PBEsol+U DFPT permittivity and Born charges with their ground state (26 atoms, 120 k-points, further k-points of its own for the field's response, spin-polarised): 3.1 min on 16 vCPUs (AMD EPYC).", "phono3py and FourPhonon, phonon Boltzmann transport with three-phonon scattering and randomly sampled four-phonon processes, after a fit of force constants to given forces (13 atoms, 630 three-phonon q-points): 6.9 min on 16 vCPUs (AMD EPYC).", "Together these used 40 vCPU-hours."]}}